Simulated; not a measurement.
{"formula": "MgMoO4", "space_group": "P2/c", "property": "effective masses", "method": {"name": "r²SCAN without spin–orbit coupling or phonons, as the bare bands' conductivity masses, averaged over each edge's carriers at 300 K", "program": "The DFT code and BoltzTraP2 26.3.1", "known_error": "In our tests against HSE06 with spin–orbit coupling, r²SCAN's mean masses were 8% off for the electrons of 12 semiconductors and 13% off for the holes of nine, which were mostly too light."}, "notes": ["A carrier's mass is the harmonic mean over directions.", "The distance to the next band is the least at one k-point, among the states within 0.1 eV of the edge.", "Coordinates of k are in the reciprocal axes of the conventional cell.", "The remaining notes are on the crystal's structure and ground state.", "A crystal with this formula and space group has been made, but this one began from another, predicted structure, and needn't have the same arrangement of atoms.", "The gap in r²SCAN is typically 20 to 30% too narrow, by our tests."], "caution": "The crystal's structure or ground state is in some doubt; see the notes after the results.", "values": {"electron_mass_mₑ": 2.8, "electron_masses_by_direction_mₑ": {"along [101]": 1.9, "along b": 2.8, "at 4° from [10−1]": 5.3}, "electron_density_of_states_mass_mₑ": 4.3, "effective_density_of_conduction_states_at_300_K_per_cm3": 2.2e+20, "conduction_bottom_at": "near k = (0.17, 0.5, −0.17)", "distance_to_the_next_conduction_band_eV": 0.61, "hole_mass_mₑ": 2.8, "hole_masses_by_direction_mₑ": {"at 3° from c": 2.2, "along b": 2.9, "at 3° from the normal to the bc plane": 3.7}, "hole_density_of_states_mass_mₑ": 4.8, "effective_density_of_valence_states_at_300_K_per_cm3": 2.7e+20, "valence_top_at": "Γ", "distance_to_the_next_valence_band_eV": 0.0}, "structure": {"cell": {"a": 5.361, "b": 5.38, "c": 5.659, "beta": 116.25}, "sites": [["Mg", "2e", 0, 0.1309, 0.25], ["Mo", "2f", 0.5, 0.6436, 0.25], ["O", "4g", 0.2179, 0.1406, 0.662], ["O", "4g", 0.3149, 0.3844, 0.3526]], "relaxed_in": "r²SCAN", "starting_structure": "a calculated one from the Alexandria database"}, "ground_state": {"method": "r²SCAN", "program": "dft", "energy_above_hull_meV_per_atom": 62, "magnetic_order": "none"}, "notes_on_the_results": {"notes": ["The remaining notes are on the crystal's structure and ground state.", "The crystal lies 62 meV per atom above another structure of this formula, a measured one (COD 2300504) in space group C2/m."]}, "run_times": {"this_property": ["r²SCAN single point with band energies, 2 runs (12 atoms, 72 k-points): 8 s (bands at 1 k-point) and 17 s (bands at 108 k-points) on 4 vCPUs (AMD EPYC).", "r²SCAN single point with band energies, 4 runs (12 atoms, 72 k-points): from 8 s (bands at 320 k-points) to 13 s (bands at 263 k-points) on 16 vCPUs (AMD EPYC), summing to 41 s.", "BoltzTraP2, band interpolation and Boltzmann transport (12 atoms, 6 bands, 634 irreducible k-points): 12 s on 4 vCPUs (AMD EPYC).", "Together these used 13 vCPU-minutes."]}}